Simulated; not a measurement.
{"formula": "SrAuSn", "space_group": "Pnma", "property": "relaxed structure and formation energy", "method": {"name": "r²SCAN", "program": "dft", "known_error": "On alloys and other crystals with few anions or none in our tests, it missed measured formation enthalpies by 0.05 eV per atom and volumes by 1.5% on average. Its competing phases and elements may have used any of our builds. Put on one zero, their energies agreed within 0.13 meV per atom in nine of ten, but about one magnetic run in fifty ended in another state."}, "notes": ["A learned potential took the relaxation's first steps, and DFT finished it. No distortion of lower symmetry was looked for, except any that an order of spins or orbitals brings, so the crystal may be unstable against one.", "The values with spin–orbit coupling rest on a further run, with no atom moved. All the others leave it out.", "The hull is built from a list of measured and predicted phases of these elements, in the same method. Most of those were relaxed by a learned potential and then loosely by DFT, which in a few left the potential's cell as it was.", "In our tests the cohesive energies of 22 transition metals missed by 0.4 eV per atom on average, and a compound carries its elements' errors in proportion.", "The states at the Fermi level are averaged over about 0.1 eV.", "A label such as Sr1 counts that element's sites, in the structure's order.", "The formation energy is relative to fcc Sr (ferromagnetic in r²SCAN, unlike the real metal; the moments lower that metal by about 8 meV per Sr atom), fcc Au and grey Sn.", "r²SCAN puts grey tin, the reference for Sn, about 0.1 eV per atom too far below white tin, the metal (against the real difference in Mehl et al., arXiv:2010.07168). So a metal's formation energy can be about 0.1 eV too high for each Sn atom, as our fit to measured intermetallics also finds, with a wide scatter. That changes its energy above the hull only where elemental Sn is a competing phase."], "values": {"formation_energy_eV_per_atom": -0.815, "energy_above_hull_meV_per_atom": 0, "cohesive_energy_eV_per_atom": 3.64, "band_gap_eV": 0.0, "states_at_fermi_level_per_eV_per_atom": 0.29, "unenhanced_sommerfeld_coefficient_mJ_per_K2_per_mol_of_atoms": 0.68, "density_g_per_cm3": 8.43, "volume_Å3_per_atom": 26.49, "magnetic_order": "none", "formation_energy_with_spin_orbit_eV_per_atom": -0.822, "band_gap_with_spin_orbit_eV": 0.0, "states_at_fermi_level_with_spin_orbit_per_eV_per_atom": 0.28, "dimensions_of_bonding": 3, "is_polar": false, "nearest_neighbours_Å": {"Au–Sn": 2.78, "Sr–Au": 3.28, "Sr–Sn": 3.34}, "neighbours": {"Sr1": "6 Au at 3.28 to 3.49 Å, 6 Sn at 3.35 to 3.55 Å and 1 Sr at 3.93 Å", "Sr2": "6 Sn at 3.34 to 3.43 Å, 6 Au at 3.44 to 3.61 Å and 2 Sr at 3.93 and 4.02 Å", "Sr3": "6 Au at 3.30 to 3.45 Å, 6 Sn at 3.47 to 3.58 Å and 2 Sr at 4.02 and 4.06 Å", "Au1 and Au2": "3 Sn at 2.78 to 2.84 Å, 6 Sr at 3.28 to 3.61 Å and 1 Au at 3.49 Å", "Au3": "4 Sn (2 at 2.82, 1 at 2.88 and 1 at 3.17 Å) and 6 Sr at 3.32 to 3.52 Å", "Sn1": "4 Au (1 at 2.78, 2 at 2.82 and 1 at 3.17 Å) and 6 Sr at 3.35 to 3.53 Å", "Sn2 and Sn3": "3 Au at 2.81 to 2.88 Å, 1 Sn at 3.06 Å and 6 Sr at 3.34 to 3.58 Å"}, "lowest_mixture_of_other_formulas": [{"formula": "Sr3Au2Sn3", "space_group": "Cmcm", "share_of_atoms": 0.533, "formation_energy_eV_per_atom": -0.777, "structure_is_from": "Alexandria"}, {"formula": "Sr3Au4Sn2", "space_group": "C2/m", "share_of_atoms": 0.3, "formation_energy_eV_per_atom": -0.761, "structure_is_from": "Alexandria"}, {"formula": "SrAu2Sn2", "space_group": "P4/nmm", "share_of_atoms": 0.167, "formation_energy_eV_per_atom": -0.585, "structure_is_from": "the Materials Project"}], "energy_above_that_mixture_meV_per_atom": -75}, "measured": ["Measured at an unlisted temperature: a = 23.414 Å, b = 4.818 Å and c = 8.267 Å (Hoffmann et al., Solid State Sciences, 2002; COD 1510302). The relaxed volume is 2.2% larger. In the measured cell, the relaxed fractional coordinates put every atom within 0.04 Å of its measured place.", "Measured: volume 25.91 Å³/atom (diffraction)."], "structure": {"cell": {"a": 23.676, "b": 4.844, "c": 8.315}, "sites": [["Sr", "4c", 0.0024, 0.25, 0.2139], ["Sr", "4c", 0.1661, 0.25, 0.2927], ["Sr", "4c", 0.3333, 0.25, 0.2082], ["Au", "4c", 0.0927, 0.25, 0.9146], ["Au", "4c", 0.2401, 0.25, 0.9138], ["Au", "4c", 0.4327, 0.25, 0.9158], ["Sn", "4c", 0.0665, 0.25, 0.5887], ["Sn", "4c", 0.269, 0.25, 0.5829], ["Sn", "4c", 0.3982, 0.25, 0.5842]], "relaxed_in": "r²SCAN", "before_relaxation": {"source": "a measured one from the Crystallography Open Database", "space_group": "Pnma", "cell": {"a": 23.414, "b": 4.818, "c": 8.267}, "sites": [["Sr", "4c", 0.0022, 0.25, 0.2111], ["Sr", "4c", 0.1661, 0.25, 0.2911], ["Sr", "4c", 0.3331, 0.25, 0.207], ["Au", "4c", 0.0938, 0.25, 0.9131], ["Au", "4c", 0.2388, 0.25, 0.9126], ["Au", "4c", 0.433, 0.25, 0.916], ["Sn", "4c", 0.0662, 0.25, 0.5853], ["Sn", "4c", 0.2688, 0.25, 0.5829], ["Sn", "4c", 0.3984, 0.25, 0.5838]]}}, "notes_on_the_results": {"notes": ["Learned potentials relaxed some other structures of this formula and put them higher, and DFT didn't calculate them. The nearest is in space group F-43m, and is estimated to lie about 165 meV per atom higher.", "The relaxed crystal is itself among the listed phases, one from the Materials Project, and the Materials Project or the COD lists a sample in its space group.", "No lower state came from starting with parallel spins."]}, "run_times": {"relaxation_and_ground_state": ["The learned potential PET-MAD, first guess at the structure, which DFT may not use (36 atoms): 12 s on 4 vCPUs (AMD EPYC).", "r²SCAN single point, 5 runs (36 atoms): from 18 s (15 k-points, spin-polarised) to 45 s (100 k-points) on 16 vCPUs (AMD EPYC), summing to 2.4 min.", "r²SCAN relaxation (36 atoms, 48 k-points, 6 steps): 57 s on 16 vCPUs (Intel Xeon).", "r²SCAN single point with band energies (36 atoms, 48 k-points, bands at 69 k-points): 69 s on 16 vCPUs (AMD EPYC).", "r²SCAN single point with density of states (36 atoms, 24 k-points, 192-point k-mesh for the density of states): 56 s on 16 vCPUs (AMD EPYC).", "r²SCAN+SOC single point with density of states (36 atoms, 24 k-points, 192-point k-mesh for the density of states): 2.8 min on 16 vCPUs (AMD EPYC).", "Together these used 2.2 vCPU-hours."]}}